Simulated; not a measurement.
{"material": "ScNi2", "space_group": "Fd-3m (227)", "method": "Plane-wave PAW DFT in our DFT code, on a perfect, fully ordered crystal, which may really be disordered, or stable only at another pressure or temperature. The main method, r²SCAN, relaxed it at 0 K within its space group, and searched its primitive cell for a lower electronic or magnetic state. Its Fermi surface is in r²SCAN, PBEsol, LAK (the meta-GGA of Lebeda, Aschebrock and Kümmel) and HSE06, all from that structure and any moments, with no further search. Spin–orbit coupling is left out unless it's named. The interpolated bands were cut into sheets at a row of energies, for a thermal mean at 295 K, and Chambers's formula was summed over the electrons' semiclassical orbits on them, without magnetic breakdown. Except in any section on phonons, the scattering isn't calculated. Every state is assumed to have either the same mean free path λ or the same relaxation time, whose size then cancels from the weak-field Hall coefficient. In r²SCAN and PBEsol the sheets are the program's coarser ones, since the run with the usual ones failed. The Hall tensors for assumed scattering in r²SCAN and PBEsol, at 295 K, and any bands' parts of them, come instead from further runs, in which our own code summed the weak-field limit of Chambers's formula over the sheets' triangles, with no orbits. Those sheets were cut at the usual accuracy.", "definitions": "The Hall tensor R is that of E = (R B) × J, and is negative for electrons. Its mean is a third of its trace. The Hall density is 1/|eR|, from that mean, and counts the carriers only for a single round pocket. ρλ is the resistivity times an equal path, and its mean is that of the mean conductivity. The Hall mobility is the size of the mean R over the mean resistivity, so in an anisotropic metal it mixes directions. It's left out where the anisotropy is extreme, or puts it above the mobility for every choice of axes. The ballistic conductance is per area of the named plane. x lies along a, y in the plane of a and b, and z at right angles to both.", "tests": "Our tests, as shares of a Hall tensor's largest component (or of 0.5e-10 m³/C, if that is more), for assumed scattering: in the main method, finer meshes and sheets moved about 4,000 metals' tensors at 0 K by a median 0.3%, about one in 100 by over 10%, and the worst by 56%. Our own sum over the triangles stands in for the orbits where the usual sheets failed, where ρλ differs over tenfold between directions, or where the tensors at 0 and 295 K lie very far apart. In PBEsol, VASP with BoltzTraP2 repeated 131 cells of up to 8 atoms within a median 2.5% for equal paths and 5% for equal times, though a tenth were over about 20% off, and the worst 73%. The finer settings moved the mean transverse magnetoresistance at 100 T nm by a median 0.3% of itself and up to 20%, where it's over 0.001%. HSE06's k-mesh is twice as coarse as the others', and neither it nor the phonons' meshes were tested.", "lab_check": "Our Hall coefficients missed their lab check, which was fixed beforehand for equal paths. In 15 nonmagnetic compounds at room temperature, two of them silicides and none an aluminide, the main method's differed from the measured ones by a median 59%, with one sign wrong, and 5 of 14 elements' signs were wrong too. For equal times the compounds' differed by 57%, with no sign wrong. With the phonons' own scattering they differed by 39%, with no sign wrong, in the 14 that gave a value. Most of the measurements are of films or were read off figures, and three doubtful ones were left out. Other studies of three of our worst misses, which we looked for only afterwards, differ from those used by up to tenfold and lie nearer to ours, so these figures may overstate our errors up to twofold.", "series": ["The Ni–Sc system: Hall coefficients", "Crystals in Fd-3m with 4 Ni and 2 X in the primitive cell: Hall coefficients", "Crystals in Fd-3m with 2 Sc and 4 X in the primitive cell: Hall coefficients"], "doubts": ["Some of these results are doubtful; see the notes after them."], "with_the_phonons'_scattering": {"method": "The linearised Boltzmann equation was solved at 295 K, at each functional's own 0 K lattice and without spin–orbit coupling, with harmonic phonons and their couplings from density-functional perturbation theory. It leaves out thermal expansion, anharmonicity, defects and all other scattering. The mean free path is ρλ over the resistivity, averaged over three axes.", "by_method": {"r²SCAN": {"Hall_coefficient_1e-10_m3_C": 2.59, "resistivity_uohm_cm": 26.7, "mean_free_path_nm": 5.23, "Hall_mobility_cm2_V_s": 9.7, "cell_lengths_A": [6.849, 6.849, 6.849]}}, "the_resistivity's_lab_check": "This method missed its lab check. At room temperature the main method differed from the measured phonon-limited resistivities of 10 compounds by a factor of 1.6 on average (7 too low). Studies of one compound can differ by 70%. It differed from 16 less certain values, most of which include defects' resistance, by a factor of 1.9 on average (15 too low)."}, "Hall_coefficient_at_295_K_for_assumed_scattering_1e-10_m3_C": {"r²SCAN": {"equal_mean_free_paths": 0.563, "equal_relaxation_times": 3.36}, "PBEsol": {"equal_mean_free_paths": 0.64, "equal_relaxation_times": 3.7}, "LAK": {"equal_mean_free_paths": 0.824, "equal_relaxation_times": 3.19}, "HSE06": {"equal_mean_free_paths": -1.99, "equal_relaxation_times": 1.95}}, "its_mean_for_equal_paths": {"sign": "The methods disagree on its sign.", "range_across_methods_1e-10_m3_C": 2.81, "as_percent_of_their_mean_size": 280.0, "equal_times_give_the_opposite_sign_in": ["HSE06"]}, "from_that_mean": {"r²SCAN": {"sign": "as of holes", "Hall_density_1e22_per_cm3": 11.1, "Hall_density_per_atom": 1.48, "Hall_mobility_for_each_nm_of_path_cm2_V_s": 0.402}, "PBEsol": {"sign": "as of holes", "Hall_density_1e22_per_cm3": 9.75, "Hall_density_per_atom": 1.31, "Hall_mobility_for_each_nm_of_path_cm2_V_s": 0.443}, "LAK": {"sign": "as of holes", "Hall_density_1e22_per_cm3": 7.58, "Hall_density_per_atom": 1.01, "Hall_mobility_for_each_nm_of_path_cm2_V_s": 0.642}}, "by_band_in_r²SCAN_for_equal_paths": {"about": "The bands near the Fermi level, upwards in energy, but for those with next to no part. Two that a screw axis sticks together on a face of the zone count as one.", "bands": [{"percent_of_the_conductivity": 10.3, "part_of_the_mean_Hall_coefficient_1e-10_m3_C": 1.93}, {"percent_of_the_conductivity": 34.5, "part_of_the_mean_Hall_coefficient_1e-10_m3_C": 2.96}, {"percent_of_the_conductivity": 54.5, "part_of_the_mean_Hall_coefficient_1e-10_m3_C": -4.14}, {"percent_of_the_conductivity": 0.6, "part_of_the_mean_Hall_coefficient_1e-10_m3_C": -0.168}, {"percent_of_the_conductivity": 0.1, "part_of_the_mean_Hall_coefficient_1e-10_m3_C": -0.021}]}, "magnetoresistance": {"about": "The rise of the resistivity in a field, in % and to no finer than 0.001, for equal paths. It depends only on the field times the path. A mean is over fields and currents along x, y and z. These values have no lab check.", "transverse_mean": {"r²SCAN": {"100 T nm": 1.6, "1000 T nm": 58.0}, "PBEsol": {"100 T nm": 1.6, "1000 T nm": 54.0}, "LAK": {"100 T nm": 1.3, "1000 T nm": 56.0}, "HSE06": {"100 T nm": 2.2, "1000 T nm": 51.0}}, "longitudinal_mean": {"r²SCAN": {"100 T nm": 0.96, "1000 T nm": 21.0}, "PBEsol": {"100 T nm": 0.91, "1000 T nm": 18.0}, "LAK": {"100 T nm": 0.79, "1000 T nm": 20.0}, "HSE06": {"100 T nm": 0.9, "1000 T nm": 15.0}}}, "Fermi_surface": {"r²SCAN": {"rho_lambda_1e-16_ohm_m2": 14.0, "mean_speed_1e5_m_s": 3.36, "ballistic_conductance_1e15_S_m2": {"(001)": 0.517, "(110)": 0.537, "(111)": 0.551}}, "PBEsol": {"rho_lambda_1e-16_ohm_m2": 14.4, "mean_speed_1e5_m_s": 3.18, "ballistic_conductance_1e15_S_m2": {"(001)": 0.497, "(110)": 0.521, "(111)": 0.537}}, "LAK": {"rho_lambda_1e-16_ohm_m2": 12.8, "mean_speed_1e5_m_s": 3.39, "ballistic_conductance_1e15_S_m2": {"(001)": 0.568, "(110)": 0.586, "(111)": 0.6}}, "HSE06": {"rho_lambda_1e-16_ohm_m2": 14.7, "mean_speed_1e5_m_s": 4.95, "ballistic_conductance_1e15_S_m2": {"(001)": 0.501, "(110)": 0.513, "(111)": 0.522}}}, "at_0_K": {"Hall_coefficient_1e-10_m3_C": {"r²SCAN": {"equal_mean_free_paths": 1.41, "equal_relaxation_times": 3.53}}, "largest_change_of_a_component_with_finer_meshes_and_sheets_in_r²SCAN": {"equal_mean_free_paths": {"1e-10_m3_C": 0.0, "percent_of_the_largest_component": 0.0}, "equal_relaxation_times": {"1e-10_m3_C": 0.006, "percent_of_the_largest_component": 0.2}}}, "copper_calculated_likewise": {"Hall_coefficient_at_295_K_1e-10_m3_C": {"with_the_phonons'_scattering": {"r²SCAN": -0.399, "PBEsol": -0.389, "RPBE": -0.477}, "equal_mean_free_paths": {"r²SCAN": -0.357, "PBEsol": -0.358, "LAK": -0.35, "HSE06": -0.375}, "equal_relaxation_times": {"r²SCAN": -0.452, "PBEsol": -0.453, "LAK": -0.444, "HSE06": -0.472}}, "transverse_magnetoresistance_at_100_T_nm_percent": {"r²SCAN": 0.027, "PBEsol": 0.027, "LAK": 0.027, "HSE06": 0.028}}, "structure_in_r²SCAN": {"conventional_cell": {"lengths_A": [6.8485, 6.8485, 6.8485], "angles_deg": [90.0, 90.0, 90.0]}, "primitive_vectors_A": [[0.0, 3.4243, 3.4243], [3.4243, 0.0, 3.4243], [3.4243, 3.4243, 0.0]], "fractional_sites": [["Sc", 0.75, 0.75, 0.75], ["Sc", 0.5, 0.5, 0.5], ["Ni", 0.125, 0.125, 0.125], ["Ni", 0.125, 0.125, 0.625], ["Ni", 0.125, 0.625, 0.125], ["Ni", 0.625, 0.125, 0.125]]}, "notes_on_the_results": {"doubts": ["In HSE06 the program warned of a possible lower state, with a gap or unpaired spins, though true metals can get that warning too. None was searched for.", "In r²SCAN its bands' parts of the mean Hall coefficient for equal paths nearly cancel, so unequal scattering could change even its sign."]}, "run_times": ["r²SCAN relaxation of the crystal, with a search for lower electronic states, in our DFT code (6 atoms): 42 s on 32 vCPUs (AMD EPYC).", "r²SCAN Fermi sheets at 295 K, with their orbits in a magnetic field, in our DFT code, in which at least one calculation stopped for want of memory: 57 s on 16 vCPUs (AMD EPYC 9R45).", "r²SCAN Fermi sheets at 295 K, with their orbits in a magnetic field, in our DFT code (6 atoms): 100 s on 16 vCPUs (Intel Xeon).", "r²SCAN Fermi sheets at 0 K, with their orbits in a magnetic field, in our DFT code, 2 runs (6 atoms): 16 to 71 s each on 16 vCPUs (AMD EPYC, Intel Xeon).", "PBEsol Fermi sheets at 295 K, with their orbits in a magnetic field, in our DFT code, in which at least one calculation stopped for want of memory: 159 s on 16 vCPUs (AMD EPYC).", "PBEsol Fermi sheets at 295 K, with their orbits in a magnetic field, in our DFT code (6 atoms): 66 s on 16 vCPUs (Intel Xeon).", "LAK Fermi sheets at 295 K, with their orbits in a magnetic field, in our DFT code (6 atoms): 194 s on 16 vCPUs (Intel Xeon).", "HSE06 Fermi sheets at 295 K, with their orbits in a magnetic field, in our DFT code (6 atoms): 272 s on 16 vCPUs (Intel Xeon).", "r²SCAN phonons and their Hall coefficient, in our DFT code (6 atoms): 1,027 s on 32 vCPUs (Intel Xeon).", "r²SCAN Fermi sheets at 295 K, for the sum over their triangles, in our DFT code (6 atoms): 242 s on 16 vCPUs (AMD EPYC).", "PBEsol Fermi sheets at 295 K, for the sum over their triangles, in our DFT code (6 atoms): 201 s on 16 vCPUs (Intel Xeon)."]}